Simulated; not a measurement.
{"formula": "YIrZn", "space_group": "Cmcm", "property": "orbital make-up of the electronic states", "method": {"name": "r²SCAN, with Löwdin's projections of the states", "program": "our DFT code", "known_error": "In our tests on 61 crystals, our DFT code and VASP agreed within 0.05 eV on a centre and 1 point on a share nine times in ten, but another choice of orbitals often changes a share by 10 to 60% of itself, and typically moves a centre by 0.1 eV, or by 0.3 for an early metal's d and 0.7 for a metal's p."}, "notes": ["Our DFT code projects the states on free atoms' orbitals, made orthogonal by Löwdin's method, and our own script averages over energy, so counts and shares are approximate.", "A shell's centre is the mean energy of the middle 80% of its filled states, over all its element's atoms, and its marks are the means around their 10% and 90% points. Its count includes its share of the bonds, so a formally empty shell has one too.", "In our tests against measurement (in arXiv:1505.05245 and arXiv:2007.11150), r²SCAN put the d states of Zn and Cd 1.6 to 3.2 eV too high.", "Energies are from the Fermi level, and states are counted down to −12 eV, or −17 for Y 4d and Zn 3d. A shell may have gaps between its marks, so its centre is a mean and needn't be a level. Weight in a distant band can pull a mark far out, and the centre too.", "Densities of states are of both spins, and are converged to about 5%, except beside narrow peaks and in dips. Those at the Fermi level are averaged over about 0.1 eV, so beside a steep edge they take in its tail.", "The rest of the states lies in shells that aren't named, such as most elements' outer s, or in no orbital, as between the atoms. Most metals' empty p shells aren't projected on, so their neighbours' counts and shares take in part of that weight.", "The d shell of Y is wide enough to take in part of the neighbours' states, so its weight in the filled states and at the Fermi level can be too high.", "These states are calculated without spin–orbit coupling, which would split Ir 5d."], "caution": "The crystal's structure or ground state is in some doubt; see the notes after the results.", "values": {"filled_shells": {"Y 4d": {"electrons_per_atom": 2.2, "centre_eV": -2.44, "lower_mark_eV": -5.4, "upper_mark_eV": -0.4}, "Ir 5d": {"electrons_per_atom": 8.3, "centre_eV": -2.4, "lower_mark_eV": -4.1, "upper_mark_eV": -1.2}, "Zn 3d": {"electrons_per_atom": 9.9, "centre_eV": -7.31, "lower_mark_eV": -7.6, "upper_mark_eV": -6.9}}, "states_at_the_fermi_level_per_eV_per_atom": 0.47, "mean_states_per_eV_per_atom_in_ranges_from_the_fermi_level": {"−1.5 to 0 eV": 0.55, "−0.3 to 0 eV": 0.42, "0 to 0.3 eV": 0.48, "0 to 1.5 eV": 0.51}, "shares_at_the_fermi_level_percent": {"Y 4d": 44, "Ir 5d": 22, "Zn 3d": 1, "the rest": 33}, "states_at_the_fermi_level_per_eV_per_atom_of_its_element": {"Y 4d": 0.62, "Ir 5d": 0.31, "Zn 3d": 0.014}}, "structure": {"cell": {"a": 4.123, "b": 9.906, "c": 5.538}, "sites": [["Y", "4c", 0, 0.2885, 0.25], ["Ir", "4c", 0, 0.5853, 0.25], ["Zn", "4a", 0, 0, 0]], "relaxed_in": "r²SCAN", "starting_structure": "a calculated one from the Alexandria database"}, "ground_state": {"method": "r²SCAN", "program": "our DFT code", "energy_above_hull_meV_per_atom": 16, "magnetic_order": "none"}, "notes_on_the_results": {"notes": ["Within 1.5 eV of the Fermi level the density of states, per eV and atom and averaged over about 0.1 eV, is highest (1.12) at the lower end of that range. Within 1.5 eV of the Fermi level it is lowest (0.33) at −0.75 eV.", "The remaining notes are on the crystal's structure and ground state.", "The crystal lies 16 meV per atom above another structure of this formula, one built by analogy with a form of YRhZn, in space group Pnma."]}, "run_times": {"this_property": ["Our DFT code, r²SCAN single point with density of states (6 atoms, 567 k-points, 3,468-point k-mesh for the density of states): 20 s on 16 vCPUs (AMD EPYC)."]}}